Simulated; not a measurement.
{"formula": "Ag2ZnAuF6", "space_group": "P-1", "property": "magnetic ordering temperature, exchange couplings and magnons", "method": {"name": "r²SCAN fit to collinear orders' energies, with a classical Monte Carlo", "program": "The DFT code and UppASD 6.0.2", "known_error": "On insulators in our tests, it came within a quarter of the measured ordering temperature for 8 of 17, and was mostly too high."}, "notes": ["These values belong to the calculated collinear order, which may well not be the real one, and another order would have others.", "The couplings are from the energies of collinear orders, with the relaxed crystal held. 20 runs were made, in cells of up to 40 atoms. The k-meshes have 40 to 90 points.", "The model leaves out anisotropy, which can hold a collinear order against a small gain.", "The Curie–Weiss temperature is much rougher than an ordering temperature, and can have the wrong sign where couplings compete.", "A coupling's neighbours are the number of such pairs that an atom of its first site has, on average.", "With the same couplings, quantum spins S would have mean-field and Curie–Weiss temperatures (S + 1)/S times as large as these classical ones.", "The values leave out spin–orbit coupling.", "The remaining notes are on the crystal's structure and ground state.", "r²SCAN can choose the wrong magnetic order, or give one to a crystal that really has none."], "caution": "Some of these results are doubtful; see the notes after them.", "values": {"neel_temperature_K": null, "mean_field_temperature_K": null, "curie_weiss_temperature_K": -9.8, "model_keeps_the_order": false, "magnon_bandwidth_meV": null, "mean_spins_with_what_they_induce_μB": {"Au": 1.0}, "chief_couplings": [{"pair": "Au–Au", "distance_Å": 5.18, "neighbours": 2, "spins": "parallel", "J_meV": 0.4}, {"pair": "Au–Au", "distance_Å": 5.43, "neighbours": 2, "spins": "opposed", "J_meV": -0.5}, {"pair": "Au–Au", "distance_Å": 5.86, "neighbours": 2, "spins": "opposed", "J_meV": -0.03}, {"pair": "Au–Au", "distance_Å": 6.46, "neighbours": 2, "spins": "parallel", "J_meV": -0.41}, {"pair": "Au–Au", "distance_Å": 6.63, "neighbours": 2, "spins": "opposed", "J_meV": -0.5}, {"pair": "Au–Au", "distance_Å": 7.39, "neighbours": 2, "spins": "opposed", "J_meV": -0.23}]}, "structure": {"cell": {"a": 5.18, "b": 5.426, "c": 5.809, "alpha": 62.75, "beta": 71.72, "gamma": 88.35}, "sites": [["Ag", "2i", 0.2959, 0.7001, 0.523], ["Zn", "1a", 0, 0, 0], ["Au", "1e", 0.5, 0.5, 0], ["F", "2i", 0.1063, 0.6012, 0.1896], ["F", "2i", 0.2664, 0.0888, 0.6436], ["F", "2i", 0.2835, 0.1303, 0.1119]], "relaxed_in": "r²SCAN", "starting_structure": "a calculated one from the Alexandria database"}, "ground_state": {"method": "r²SCAN", "program": "dft", "energy_above_hull_meV_per_atom": 80, "magnetic_order": "antiferromagnetic"}, "notes_on_the_results": {"notes": ["They are fitted to E = −Σ J e·e over pairs of unit vectors, so a positive J favours parallel spins. There are 7 couplings, out to 7.4 Å, which take in those of longer bonds. Of the couplings, 1 is too small to tell from none, and taken as none. The fit misses the energies by 0.01 meV per spin, where those energies span 2.8 meV per spin.", "All of one atom's couplings add up to: Au +2.52 meV. In such a sum each counts as positive where it favours this order. In the model, parallel spins lie 2.5 meV per spin above this order, with the structure held.", "Cooled in UppASD, the model ends in a spiral or canted state, 0.06 meV per spin below this order. That gain is 4.4% of the cooled state's energy. In that state the Au–Au pairs at 6.46 Å that are parallel in this order have a mean cosine of +0.03, and the Au–Au pairs at 6.63 Å that are opposed in this order have a mean cosine of −0.65.", "In a classical Monte Carlo (UppASD) the cooled state orders at 6.1 K, against 10 K in mean field. Since that state isn't the collinear order that was calculated, neither of its temperatures is given as a value.", "The remaining notes are on the crystal's structure and ground state.", "Without a U, the gap in r²SCAN of a compound with moments on an open d shell can be several times too narrow."]}, "run_times": {"this_property": ["r²SCAN single point, 20 runs (spin-polarised): from 12 s (20 atoms, 72 k-points) to 36 s (40 atoms, 40 k-points) on 16 vCPUs (AMD EPYC), summing to 6.5 min.", "UppASD, classical Heisenberg Monte Carlo temperature scan with the model's ground state (2 spins and 12 couplings per cell, supercells of some thousands of spins): 4.2 min on 16 vCPUs (AMD EPYC).", "Together these used 2.8 vCPU-hours."]}}